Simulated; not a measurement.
{"formula": "ZnSnBi2", "space_group": "I-42d", "property": "surface energy and work function", "of": {"face": "(1 0 1)", "termination": "half a plane of Bi, with Zn at 0.72 Å beneath it as cut"}, "method": {"name": "r²SCAN+rVV10 on a slab", "program": "dft", "known_error": "In our r²SCAN tests, work functions were 0.2 eV too low on average and up to 0.7 (37 faces of 16 crystals), and five elements' mean surface energies within 21% of measurement; compounds' are untested."}, "notes": ["The surface stress is rough: in our test on one face of a metal, it went from 0.8 to 1.9 N/m with the mesh and the thickness.", "The cut leaves half of one plane on each side, and a face that ends in a whole plane can have very different values.", "The cut breaks 6.4 Zn–Bi (2.71 Å) and 2.1 Sn–Bi (2.92 Å) bonds per nm², for the two new faces together.", "The slab is bare and stoichiometric. A learned potential (PET-OMat) chose its cut and starting positions, from which r²SCAN+rVV10 relaxed it. A reconstruction may have been missed, and no other thickness was tried.", "The values leave out spin–orbit coupling."], "caution": "Some of these results are doubtful; see the notes after them.", "structure": {"cell": {"a": 6.465, "c": 13.042}, "sites": [["Zn", "4a", 0, 0, 0], ["Sn", "4b", 0, 0, 0.5], ["Bi", "8d", 0.2218, 0.25, 0.125]], "relaxed_in": "r²SCAN+rVV10", "starting_structure": "a calculated one from the Alexandria database", "slab": {"atoms": 48, "thickness_A": 17.4, "surface_cell": {"a": 6.47, "b": 14.56, "gamma": 90.0}}}, "values": {"surface_energy_J_per_m2": 0.57, "work_function_eV": 4.33, "tensile_surface_stress_averaged_over_directions_N_per_m": 1.0, "outer_atoms_move_out_from_slab_middle_A": {"Bi": -0.2}}, "ground_state": {"method": "r²SCAN+rVV10", "program": "dft", "energy_above_hull_meV_per_atom": 76, "magnetic_order": "none"}, "notes_on_the_results": {"notes": ["Relaxing moves Zn atoms by up to 1.1 Å, so the values are of a face that has rearranged, and may no longer end as it was cut.", "Another cut of this face gives 0.57 J/m², as the mean of its two sides.", "Another cut of this face gives 0.56 J/m², as the mean of its two sides.", "The remaining notes are on the crystal's structure and ground state.", "The ground state's bands, in r²SCAN+rVV10, touch or overlap only slightly, and that functional can close a real gap.", "Spin–orbit coupling takes the ground state's density of states at the Fermi level from 0.05 to 0.12 per eV per atom."]}, "run_times": {"this_property": ["The learned potential PET-OMat, first guess at the structure, which DFT may not use (8 atoms): 8 s on 4 vCPUs (Intel Xeon).", "The learned potential PET-OMat, screening and relaxations of candidate slabs, 4 runs (at most 112 atoms): from 31 s (1 face) to 4.1 min (13 faces) on 16 vCPUs, summing to 6.7 min.", "r²SCAN+rVV10 relaxation in a fixed cell, 5 runs (cell with vacuum): from 66 s (16 atoms, 36 k-points, 6 steps) to 6.2 min (48 atoms, 18 k-points, 7 steps) on 16 vCPUs, summing to 12 min.", "r²SCAN+rVV10 relaxation in a fixed cell, 2 runs (cell with vacuum): 7 s (32 atoms, 16 k-points, 7 steps) and 8 s (48 atoms, 15 k-points, 6 steps) on one H100 GPU.", "r²SCAN+rVV10 single point, 3 runs: from 48 s (8 atoms, 735 k-points) to 3.6 min (24 atoms, 49 k-points, cell with vacuum) on 4 vCPUs, summing to 7.5 min.", "r²SCAN+rVV10 single point, 11 runs: from 31 s (16 atoms, 360 k-points) to 3.5 min (48 atoms, 35 k-points, cell with vacuum) on 16 vCPUs, summing to 20 min.", "r²SCAN+rVV10 single point with band energies, 2 runs (32 atoms, bands at 14 k-points, cell with vacuum): 1.9 min (45 k-points) and 3.0 min (36 k-points) on 16 vCPUs (Intel Xeon).", "Together these used 12 vCPU-hours and 16 s of an H100.", "These runs were for 7 cuts of its faces together."]}}